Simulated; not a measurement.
{"formula": "SrPtAuSn2", "space_group": "P4/nmm", "property": "relaxed structure and formation energy", "method": {"name": "r²SCAN", "program": "dft", "known_error": "On alloys and other crystals with few anions or none in our tests, it missed measured formation enthalpies by 0.05 eV per atom and volumes by 1.5% on average. Its competing phases and elements may have used any of our builds. Put on one zero, their energies agreed within 0.13 meV per atom in nine of ten, but about one magnetic run in fifty ended in another state."}, "notes": ["A learned potential took the relaxation's first steps, and DFT finished it. No distortion of lower symmetry was looked for, except any that an order of spins or orbitals brings, so the crystal may be unstable against one.", "The values with spin–orbit coupling rest on a further run, with no atom moved. All the others leave it out.", "The hull is built from a list of measured and predicted phases of these elements, in the same method. Most of those were relaxed by a learned potential and then loosely by DFT, which in a few left the potential's cell as it was.", "In our tests the cohesive energies of 22 transition metals missed by 0.4 eV per atom on average, and a compound carries its elements' errors in proportion.", "The states at the Fermi level are averaged over about 0.1 eV.", "A label such as Sn1 counts that element's sites, in the structure's order.", "The formation energy is relative to fcc Sr (ferromagnetic in r²SCAN, unlike the real metal; the moments lower that metal by about 8 meV per Sr atom), fcc Pt, fcc Au and grey Sn.", "Our list of phases has no other structure of this formula, so none was compared.", "r²SCAN puts grey tin, the reference for Sn, about 0.1 eV per atom too far below white tin, the metal (against the real difference in Mehl et al., arXiv:2010.07168). So a metal's formation energy can be about 0.1 eV too high for each Sn atom, as our fit to measured intermetallics also finds, with a wide scatter. That changes its energy above the hull only where elemental Sn is a competing phase."], "values": {"formation_energy_eV_per_atom": -0.747, "energy_above_hull_meV_per_atom": 0, "cohesive_energy_eV_per_atom": 4.23, "band_gap_eV": 0.0, "states_at_fermi_level_per_eV_per_atom": 0.39, "unenhanced_sommerfeld_coefficient_mJ_per_K2_per_mol_of_atoms": 0.92, "density_g_per_cm3": 9.92, "volume_Å3_per_atom": 24.02, "magnetic_order": "none", "formation_energy_with_spin_orbit_eV_per_atom": -0.738, "band_gap_with_spin_orbit_eV": 0.0, "states_at_fermi_level_with_spin_orbit_per_eV_per_atom": 0.38, "dimensions_of_bonding": 3, "is_polar": false, "nearest_neighbours_Å": {"Pt–Sn": 2.63, "Au–Sn": 2.78, "Sr–Sn": 3.54}, "neighbours": {"Sr": "8 Sn (4 at 3.54 and 4 at 3.61 Å), 4 Au at 3.55 Å and 4 Pt at 3.64 Å [1 more Sn at 4.12 Å]", "Pt": "5 Sn (1 at 2.63 and 4 at 2.69 Å) and 4 Sr at 3.64 Å", "Au": "4 Sn at 2.78 Å, 4 Au at 3.34 Å and 4 Sr at 3.55 Å", "Sn1": "4 Pt at 2.69 Å, 4 Sn at 3.34 Å and 4 Sr at 3.61 Å", "Sn2": "1 Pt at 2.63 Å, 4 Au at 2.78 Å and 4 Sr at 3.54 Å [1 more Sr at 4.12 Å]"}, "lowest_mixture_of_other_formulas": [{"formula": "SrAuSn", "space_group": "Pnma", "share_of_atoms": 0.6, "formation_energy_eV_per_atom": -0.815, "structure_is_from": "the Materials Project"}, {"formula": "PtSn", "space_group": "P6_3/mmc", "share_of_atoms": 0.4, "formation_energy_eV_per_atom": -0.607, "structure_is_from": "the Materials Project"}], "energy_above_that_mixture_meV_per_atom": -15}, "structure": {"origin_choice": 2, "cell": {"a": 4.723, "c": 10.766}, "sites": [["Sr", "2c", 0.25, 0.25, 0.2459], ["Pt", "2c", 0.25, 0.25, 0.6194], ["Au", "2a", 0.75, 0.25, 0], ["Sn", "2b", 0.75, 0.25, 0.5], ["Sn", "2c", 0.25, 0.25, 0.8633]], "relaxed_in": "r²SCAN", "before_relaxation": {"source": "a guess, made by putting other elements into another crystal's structure, and relaxing or resizing it with learned potentials", "space_group": "P4/nmm", "origin_choice": 2, "cell": {"a": 4.757, "c": 10.721}, "sites": [["Sr", "2c", 0.25, 0.25, 0.2467], ["Pt", "2c", 0.25, 0.25, 0.6197], ["Au", "2a", 0.75, 0.25, 0], ["Sn", "2b", 0.75, 0.25, 0.5], ["Sn", "2c", 0.25, 0.25, 0.8644]]}}, "notes_on_the_results": {"notes": ["The relaxed crystal is itself among the listed phases, one built by analogy with a form of BaPtAuSn₂.", "No lower state came from starting with parallel spins."]}, "run_times": {"relaxation_and_ground_state": ["The learned potential PET-MAD, first guess at the structure, which DFT may not use (10 atoms): 13 s on 4 vCPUs (AMD EPYC).", "r²SCAN single point, 5 runs (10 atoms): from 10 s (128 k-points, light settings) to 20 s (384 k-points) on 4 vCPUs (AMD EPYC), summing to 81 s.", "r²SCAN relaxation (10 atoms, 192 k-points, 5 steps): 11 s on 16 vCPUs (AMD EPYC).", "r²SCAN single point with band energies (10 atoms, 196 k-points, bands at 111 k-points): 13 s on 16 vCPUs (AMD EPYC).", "r²SCAN single point with density of states (10 atoms, 72 k-points, 576-point k-mesh for the density of states): 23 s on 4 vCPUs (AMD EPYC).", "r²SCAN+SOC single point with density of states (10 atoms, 72 k-points, 576-point k-mesh for the density of states): 25 s on 16 vCPUs (AMD EPYC).", "Together these used 21 vCPU-minutes."]}}